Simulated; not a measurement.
{"formula": "LiVO2F2", "space_group": "P2_1/c", "property": "orbital make-up of the electronic states", "method": {"name": "r²SCAN, with Löwdin's projections of the states", "program": "our DFT code", "known_error": "In our tests on 61 crystals, our DFT code and VASP agreed within 0.05 eV on a centre and 1 point on a share nine times in ten, but another choice of orbitals often changes a share by 10 to 60% of itself, and typically moves a centre by 0.1 eV, or by 0.3 for an early metal's d and 0.7 for a metal's p."}, "notes": ["Our DFT code projects the states on free atoms' orbitals, made orthogonal by Löwdin's method, and our own script averages over energy, so counts and shares are approximate.", "A shell's centre is the mean energy of the middle 80% of its filled states, over all its element's atoms, and its marks are the means around their 10% and 90% points. Its count includes its share of the bonds, so a formally empty shell has one too.", "What a shell has below the lowest energy that is counted, as in the 2s bands of N, O and F, is left out, so its count can be short.", "Energies are from the valence-band top, and states are counted down to −12 eV. A shell may have gaps between its marks, so its centre is a mean and needn't be a level. Weight in a distant band can pull a mark far out, and the centre too.", "The shares of the highest filled and the lowest empty state are means over any states that are degenerate with them. Those within 0.3 eV can differ, since a flatter band nearby can outweigh that state.", "The rest of the states lies in shells that aren't named, such as most elements' outer s, or in no orbital, as between the atoms. Most metals' empty p shells aren't projected on, so their neighbours' counts and shares take in part of that weight.", "The remaining notes are on the crystal's structure and ground state.", "In a chromate or an alkali metal's vanadate, the gap in r²SCAN can be too wide, as four were by 15 to 23% in our tests."], "caution": "The crystal's structure or ground state is in some doubt; see the notes after the results.", "values": {"filled_shells": {"V 3d": {"electrons_per_atom": 2.8, "centre_eV": -3.32, "lower_mark_eV": -4.6, "upper_mark_eV": -1.2}, "O 2p": {"electrons_per_atom": 4.7, "centre_eV": -2.12, "lower_mark_eV": -4.3, "upper_mark_eV": -0.3}, "F 2p": {"electrons_per_atom": 5.6, "centre_eV": -2.76, "lower_mark_eV": -4.3, "upper_mark_eV": -1.3}}, "shares_within_0.3_eV_of_the_valence_band_top_percent": {"O 2p": 89, "F 2p": 6, "V 3d": 4, "the rest": 1}, "shares_within_0.3_eV_of_the_conduction_band_bottom_percent": {"V 3d": 79, "O 2p": 12, "F 2p": 7, "the rest": 2}, "shares_of_the_highest_filled_state_percent": {"O 2p": 93, "F 2p": 4, "V 3d": 2, "the rest": 1}, "shares_of_the_lowest_empty_state_percent": {"V 3d": 83, "O 2p": 8, "F 2p": 7, "the rest": 2}}, "structure": {"cell": {"a": 7.137, "b": 4.797, "c": 7.446, "beta": 103.97}, "sites": [["Li", "4e", 0.1476, 0.2541, 0.3416], ["V", "4e", 0.338, 0.7311, 0.1556], ["O", "4e", 0.3166, 0.606, 0.951], ["O", "4e", 0.4512, 0.0728, 0.8009], ["F", "4e", 0.1011, 0.5871, 0.1969], ["F", "4e", 0.1906, 0.0538, 0.0965]], "relaxed_in": "r²SCAN", "starting_structure": "a calculated one from the Materials Project"}, "ground_state": {"method": "r²SCAN", "program": "our DFT code", "energy_above_hull_meV_per_atom": 12, "magnetic_order": "none"}, "notes_on_the_results": {"notes": ["The remaining notes are on the crystal's structure and ground state.", "The crystal lies 12 meV per atom above another structure of this formula, one from our own calculations in space group Pc."]}, "run_times": {"this_property": ["Our DFT code, r²SCAN single point with density of states (24 atoms, 96 k-points, 768-point k-mesh for the density of states): 40 s on 16 vCPUs (Intel Xeon)."]}}